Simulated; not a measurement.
{"formula": "GeO2", "space_group": "P4_12_12", "property": "effective masses", "method": {"name": "r²SCAN without spin–orbit coupling or phonons, as the bare bands' conductivity masses, averaged over each edge's carriers at 300 K", "program": "The DFT code and BoltzTraP2 26.3.1", "known_error": "We have no test on bands as narrow as its holes', whose masses depend strongly on the functional, and whose real carriers often hop as small polarons, while in our tests the electrons' masses of 12 semiconductors were 8% off HSE06's."}, "notes": ["A carrier's mass is the harmonic mean over directions.", "The distance to the next band is the least at one k-point, among the states within 0.1 eV of the edge.", "A density-of-states mass gives the effective density of states at 300 K, and can lie under the conductivity mass where a band isn't parabolic.", "The remaining notes are on the crystal's structure and ground state.", "The gap in r²SCAN is typically 20 to 30% too narrow, by our tests."], "structure": {"cell": {"a": 4.98, "c": 7.11}, "sites": [["Ge", "4a", 0.1742, 0.1742, 0], ["O", "8b", 0.1671, 0.7742, 0.4573]], "relaxed_in": "r²SCAN", "starting_structure": "a calculated one from the Materials Project"}, "values": {"electron_mass_mₑ": 0.46, "electron_masses_by_direction_mₑ": {"in the ab plane": 0.45, "along c": 0.47}, "electron_density_of_states_mass_mₑ": 0.45, "effective_density_of_conduction_states_at_300_K_per_cm3": 7.6e+18, "conduction_bottom_at": "Γ", "distance_to_the_next_conduction_band_eV": 2.89, "hole_mass_mₑ": 3.8, "hole_masses_by_direction_mₑ": {"in the ab plane": 3.8, "along c": 3.7}, "hole_density_of_states_mass_mₑ": 3.2, "effective_density_of_valence_states_at_300_K_per_cm3": 1.4e+20, "valence_top_at": "Γ", "distance_to_the_next_valence_band_eV": 0.27}, "ground_state": {"method": "r²SCAN", "program": "dft", "energy_above_hull_meV_per_atom": 72, "magnetic_order": "none"}, "notes_on_the_results": {"notes": ["The remaining notes are on the crystal's structure and ground state.", "The crystal lies 72 meV per atom above another structure of this formula, one from the Materials Project in space group P4_2/mnm."]}, "run_times": {"this_property": ["r²SCAN single point with band energies, 3 runs (12 atoms, 64 k-points): from 8 s (bands at 3 k-points) to 19 s (bands at 74 k-points) on 4 vCPUs (AMD EPYC), summing to 40 s.", "r²SCAN single point with band energies, 3 runs (12 atoms, 64 k-points): from 9 s (bands at 148 k-points) to 16 s (bands at 320 k-points) on 16 vCPUs (AMD EPYC), summing to 39 s.", "BoltzTraP2, band interpolation and Boltzmann transport (12 atoms, 5 bands, 241 irreducible k-points): 10 s on 4 vCPUs (Intel Xeon).", "Together these used 14 vCPU-minutes."]}}